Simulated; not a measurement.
{"formula": "Sc2PdSi3", "space_group": "Cm", "property": "electric field gradients and quadrupole couplings", "method": {"name": "r²SCAN", "program": "our DFT code", "known_error": "In our tests on 74 crystals, 83 quadrupole couplings of various elements lay typically 10% from the measured ones, and within 25% four times in five, though small ones can be far off."}, "notes": ["The gradients are for atoms at rest. Vzz is the tensor's principal value of largest size. A coupling is the size of eQVzz/h, for the isotope's tabulated quadrupole moment Q (Stone, IAEA, INDC(NDS)-0833, 2021). A site's number counts its element's sites in the structure's order.", "The gradient at Pd is what is left of large parts that cancel. In our repeats of gradients over 0.3 × 10²¹ V/m² that passed our other checks, our DFT code's and VASP's sizes differed by over a quarter at 3 of 36 sites of Pd and 12 of 55 of Pt."], "caution": "Some of these results are doubtful; see the notes after them.", "values": {"sites": {"Sc1": {"Vzz_1e21_V_per_m2": -1.58, "asymmetry": 0.15, "Vzz_axis": "towards a neighbouring Si", "isotope": "45Sc", "quadrupole_coupling_size_MHz": 8.4, "highest_NQR_line_MHz": 1.8}, "Sc2": {"Vzz_1e21_V_per_m2": -1.4, "asymmetry": 0.91, "Vzz_axis": "at 64° to its shortest bond (to Si)", "isotope": "45Sc", "quadrupole_coupling_size_MHz": 7.45, "highest_NQR_line_MHz": 1.45}, "Pd": {"Vzz_1e21_V_per_m2": 4.35, "asymmetry": 0.42, "isotope": "105Pd", "quadrupole_coupling_size_MHz": 69.4, "highest_NQR_line_MHz": 20.2}, "Si1": {"Vzz_1e21_V_per_m2": -2.84, "asymmetry": 0.32}, "Si2": {"Vzz_1e21_V_per_m2": -1.21, "asymmetry": 0.1}, "Si3": {"Vzz_1e21_V_per_m2": 4.09, "asymmetry": 0.93}}}, "structure": {"cell": {"a": 9.859, "b": 4.02, "c": 6.532, "beta": 131.11}, "sites": [["Sc", "2a", 0, 0, 0], ["Sc", "2a", 0.1177, 0, 0.6249], ["Pd", "2a", 0.3908, 0, 0.2167], ["Si", "2a", 0.3974, 0, 0.6077], ["Si", "2a", 0.7036, 0, 0.4255], ["Si", "2a", 0.7159, 0, 0.0254]], "relaxed_in": "r²SCAN", "starting_structure": "a calculated one from the Alexandria database"}, "ground_state": {"method": "r²SCAN", "program": "our DFT code", "energy_above_hull_meV_per_atom": 83, "magnetic_order": "none"}, "notes_on_the_results": {"notes": ["At Pd, Si1, Si2 and Si3, a coarser mesh of k-points may change the gradient by up to a quarter, or by 0.04 × 10²¹ V/m² where it is small.", "Where the asymmetry is near 1, Vzz's sign and axis say little.", "The remaining notes are on the crystal's structure and ground state.", "Another structure of this formula, one built by analogy with a form of Y₂PdSi₃, in space group P6/mmm, lies 37 meV per atom below the crystal."]}, "run_times": {"this_property": ["Our DFT code, r²SCAN single point with electric field gradients, 2 runs (6 atoms): 34 s (2,112 k-points) and 40 s (4,400 k-points) on 16 vCPUs (Intel Xeon)."]}}